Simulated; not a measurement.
{"formula": "AgTaS3", "space_group": "Cmcm", "property": "point defect", "of": {"defect": "Pm on Ag's site"}, "method": {"name": "r²SCAN supercell at one k-point, searched from several starting structures in PBEsol, corrected for its size, and set against HSE06's band edges, with the 4f electrons of Pm held in the core, as many as Pm³⁺ has", "program": "VASP 6.6.1, with our DFT code for the band edges and the permittivity, and pydefect 0.10.1 for the correction", "known_error": "This sort of defect wasn't checked systematically, but donors' levels deeper than 0.1 eV were 0.4 eV from measured ones on average, and anion vacancies' 0.6 eV; any level at which the 4f shell of Pm gains or loses an electron is missing, and so is any charge that needs one; formation energies were 0.5 eV off for Schottky and Frenkel pairs, nearly all in halides, and a like calculation of neutral oxygen vacancies was 0.8 eV off; those tests had no host whose gap r²SCAN closes."}, "notes": ["Charges from +2 to 0 were calculated, in a supercell of 50 atoms whose images lie 10.3 Å apart. There, at one mean-value k-point, away from Γ, VASP relaxed eleven defect structures with PBEsol, and then, with r²SCAN, the best at each charge that the defect held. A relaxation stops, often at its first step in the second functional, once it is predicted to gain under 4 meV more in the first or 8 meV in the second, and that gain is counted. One that runs out of steps may have up to 50 meV left. The size correction (after Kumagai and Oba) uses a static permittivity of 12 to 20 by axis, from our DFT code's perturbation theory with r²SCAN. That functional gives this crystal next to no gap, so the permittivity is a rough one, from a coarse k-mesh that avoids the points of high symmetry, and with the response to a field in HSE06.", "The values leave out spin–orbit coupling.", "The remaining notes are on the crystal's structure and ground state.", "A real form can lie above another if it is made at high pressure or temperature. DFT can also misrank two forms, as r²SCAN puts rutile above anatase, and hcp Co above bcc.", "r²SCAN puts Cu's and Ag's filled d levels too high, so such a compound's gap is typically 0.6 to 1.1 eV too narrow, and can close."], "caution": "Some of these results are doubtful; see the notes after them.", "values": {"host_band_gap_eV": 0.39, "stable_charges": [2, 1, 0], "further_charges_may_be_stable": true, "transition_levels": [{"charges": "+2/+1", "above_valence_band_eV": 0.28, "below_conduction_band_eV": 0.11, "kind": "shallow donor"}, {"charges": "+1/0", "above_valence_band_eV": 0.36, "below_conduction_band_eV": 0.03, "kind": "shallow donor"}], "formation_energy_with_fermi_level_at_valence_band_top_eV": {"+2": 1.48, "+1": 1.76, "0": 2.12}, "formation_energy_with_fermi_level_in_mid_gap_eV": 1.87, "growth_for_these_energies": {"favours_the_defect": "most", "chemical_potentials_from_elements_at_0_K_eV": {"Pm": -5.72, "Ag": -0.21}, "in_equilibrium_with": ["solid TaS₃", "solid AgTa₄S₈ (structure by analogy)", "solid Ag₃TaS₄ (structure by analogy)", "solid PmS₂ from the Materials Project"]}}, "structure": {"cell": {"a": 3.387, "b": 14.139, "c": 7.781}, "sites": [["Ag", "4a", 0, 0, 0], ["Ta", "4c", 0, 0.2627, 0.25], ["S", "4c", 0, 0.8962, 0.25], ["S", "8f", 0, 0.3266, 0.5707]], "relaxed_in": "r²SCAN", "starting_structure": "a measured one from the Crystallography Open Database"}, "ground_state": {"method": "r²SCAN", "program": "our DFT code", "energy_above_hull_meV_per_atom": 11, "magnetic_order": "none"}, "notes_on_the_results": {"notes": ["Aligned by the mean electrostatic potential, HSE06's valence-band top lies 0.32 eV below r²SCAN's, and its conduction-band bottom 0.07 eV above r²SCAN's, whose gap is 0.00 eV with the supercell's settings. Since its bands meet or nearly do, r²SCAN's edges needn't be the same states as HSE06's, so whatever rests on them is rough. Unless it is said below, a deep level stays put while those edges move, so its depth changes by that edge's shift.", "The level (+2/+1) is shallow: no deeper state of its electron was found by a search that began in PBEsol, and a hydrogen-like model with a calculated band mass of 0.47 free-electron masses binds it by roughly 0.11 eV. The level (+1/0) is shallow: no deeper state of its electron was found by a search that began in PBEsol, and a hydrogen-like model with a calculated band mass of 0.47 free-electron masses binds it by roughly 0.027 eV.", "At a charge of +2, it has 4 S at 2.67 to 2.73 Å and 1 Ag at 3.21 Å, where Ag had 2 S at 2.44 Å and 1 Ag at 3.39 Å, and lies 0.9 Å off the site.", "The 4f electrons of Pm are held in the core, so any band edge, level or trapping that they would bring is left out. No run was made at a negative charge, since the search stops where PBEsol shows no level of the defect's own for more electrons, so such a state isn't ruled out.", "With so narrow a gap in r²SCAN the bands are far from parabolic, so the band mass is rough, and so is a shallow level's depth. Only the nearest neighbours are listed, so longer bonds may be left out.", "The remaining notes are on the crystal's structure and ground state.", "The crystal lies 11 meV per atom above another structure of this formula, one from our own calculations in space group P-1."]}, "run_times": {"this_property": ["Our DFT code, r²SCAN single point (10 atoms, 60 k-points): 10 s on 4 vCPUs (Intel Xeon).", "Our DFT code, HSE06 single point with band energies, 2 runs (10 atoms, 80 k-points): 31 s (bands at 1 k-point) and 58 s (bands at 6 k-points) on 16 vCPUs (AMD EPYC).", "Our DFT code, HSE06 single point (10 atoms, 80 k-points): 23 s on 16 vCPUs (AMD EPYC).", "Our DFT code, r²SCAN single point with band energies (10 atoms, 108 k-points, bands at 4 k-points): 14 s on 4 vCPUs (Intel Xeon).", "Our DFT code, r²SCAN DFPT permittivity and Born charges with their ground state, stopped by an error (10 atoms, 60 k-points): 3.4 min on 16 vCPUs (Intel Xeon).", "Our DFT code, HSE06 DFPT permittivity and Born charges with their ground state (10 atoms, 60 k-points): 7.6 min on 32 vCPUs (AMD EPYC).", "Our DFT code, r²SCAN DFPT Γ-point phonons with their ground state (10 atoms, 60 k-points): 8.9 min on 16 vCPUs (Intel Xeon).", "pydefect, finite-size charge corrections, 7 runs: 2 s each on 4 vCPUs, summing to 14 s.", "Its runs, timed or not, include those on the perfect crystal, and any on an element, but not those behind its hull of competing phases."]}}